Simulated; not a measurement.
{"formula": "MnFeAl12", "space_group": "Amm2", "property": "magnetic ground state among collinear orders", "method": {"name": "r²SCAN", "program": "dft", "known_error": "On metals of V to Ni other than oxides and halides in our tests, it told rightly whether a magnet has a net moment or is an antiferromagnet in 82 of 96, made strong magnets' net moments 14% too large on average, and gave moments to 13 of 22 that have no magnetic order. Its competing phases and elements may have used one too. Put on one zero, their energies agreed within 0.13 meV per atom in nine of ten, but about one magnetic run in fifty ended in another state."}, "notes": ["The moments are spins alone, and a site's is that within a sphere whose radius is about 0.4 of its atom's shortest bond.", "r²SCAN puts the magnetic metals Cr, Fe and Co too low in energy beside many of their compounds, so one that has been made can seem unstable, most of all where that element is among its competing phases.", "r²SCAN can give a metal moments that are too large, or that the real one lacks, and can choose the wrong order."], "caution": "Some of these results are doubtful; see the notes after them.", "values": {"magnetic_order": "antiferromagnetic", "kind_of_order_is_decided_in_this_method": true, "net_moment_μB_per_formula_unit": 0.0, "site_moments_μB": {"Mn": [1.01, -1.01], "Fe": [0.54, -0.54]}, "list_of_orders": [{"order": "Fe opposed to Mn (spins opposed in all of the Fe–Mn pairs at 4.38 Å, none of the Mn–Mn pairs at 4.91 Å and none of the Fe–Fe pairs at 4.91 Å)", "energy_meV_per_magnetic_atom": 0}, {"order": "the ground state's order (spins opposed in none of the Fe–Mn pairs at 4.38 Å, all of the Mn–Mn pairs at 4.91 Å and all of the Fe–Fe pairs at 4.91 Å)", "energy_meV_per_magnetic_atom": 0.1}, {"order": "spins opposed in all of the Mn–Mn pairs at 4.91 Å (no moment on Fe)", "energy_meV_per_magnetic_atom": 2.3}]}, "structure": {"cell": {"a": 8.72, "b": 7.449, "c": 6.405}, "sites": [["Mn", "2a", 0, 0, 0], ["Fe", "2b", 0.5, 0, 0.0773], ["Al", "4c", 0.1507, 0, 0.6819], ["Al", "4c", 0.3488, 0, 0.3909], ["Al", "4d", 0, 0.1827, 0.3279], ["Al", "4e", 0.5, 0.1828, 0.7484], ["Al", "8f", 0.2513, 0.1752, 0.0359]], "relaxed_in": "r²SCAN", "starting_structure": "a calculated one from the Materials Project"}, "ground_state": {"method": "r²SCAN", "program": "dft", "energy_above_hull_meV_per_atom": 8}, "notes_on_the_results": {"notes": ["By their coarse meshes of k-points, the list's energies can be several meV off.", "Spins are parallel out to 4.39 Å, and opposed in all of the Fe–Fe pairs at 4.91 Å and in all of the Mn–Mn pairs at 4.91 Å. The spins form alternating (010) layers, 3.7 Å apart.", "This is the lowest state found from 15 collinear starts. The list's distances and energies, per Mn or Fe atom, are from rougher runs with fewer k-points, on the structure relaxed from parallel spins. With the two compared states relaxed and with the full k-points, this state lies 0.6 meV per Mn or Fe atom below the state that parallel spins led to. The order that is lowest in the list ends 0.6 meV per Mn or Fe atom above this one. Some spins of a parallel start turned over by themselves, so there is no relaxed parallel state to compare with. The list leaves out further states, from +2.4 up."]}}